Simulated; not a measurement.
{"material": "amorphous Ge₁₆Sb₁₃Te₃₆.₉Se₃₄.₁", "family": "chalcogenide glasses", "design": {"Ge": 16, "As": 0, "Sb": 13, "Si": 0, "Ga": 0, "chalcogens": {"Te": 52, "Se": 48}}, "nominal_atomic_percent": {"Ge": 16, "Sb": 13, "Te": 36.92, "Se": 34.08}, "method": "A learned potential (a NEP fitted to r²SCAN-D3) cooled 16 melts of about 400 atoms from 1400 K at 0.5 K/ps in LAMMPS. The melts were cooled under 0.1 GPa, which was then released. The densities and neighbours are the potential's, at 300 K, over the 16 that stayed amorphous. The mean coordination counts an atom's neighbours, which lie within 1.18 times the sum of the covalent radii. The neighbours are counted in the same way. The rest are means over small cells, which the potential quenched faster. r²SCAN-D3 in the DFT code relaxed the atoms without spin, in a cell whose volume the potential had set, and HSE06 was run on the result. A gap lies between a cell's highest filled and lowest empty levels at Γ. The gap without tail states leaves about four orbitals per hundred atoms out of each band. The formation energy is from the elements' crystals, with no correction. The quench is many orders of magnitude faster than any real melt's, and the glass has no hydrogen or pores, so a deposited film may be denser or lighter. This composition may crystallise or unmix when it is really melted. In tests r²SCAN-D3 lowered the potential's resting cells by 20 to 75 meV/atom, so the potential's structures are approximate.", "check_against_measurements": {"summary": "This method's density was compared with 44 bulk chalcogenide glasses. It was 5% low on average and 12% low at worst, and a change between any two was off by 4.4% (root mean square). Between like glasses of one series it did no better than keeping the volume of an atom constant. The error follows the composition, for a reason that is unchecked. Ge–As–Se glasses with at most 25% Ge and at least 60% Se were 6 to 10% too light and GeS₂ 12%, while selenides with 33 to 40% Ge were within 2%, glasses with Ga within about 3%, and tellurides 0 to 5% too light. The number density is the same quantity over the known mean mass, so it has the same errors. No deposited film was compared, and nor was any gap, formation energy or coordination number.", "properties": {"density": {"bar": "met", "least_change_taken_as_resolved": "13%"}, "number density": {"bar": "met", "least_change_taken_as_resolved": "13%"}}}, "density_g_per_cm3": {"mean": 4.988, "standard_error": 0.009}, "atoms_per_nm3": {"mean": 29.602, "standard_error": 0.058}, "mean_coordination": {"mean": 2.557, "standard_error": 0.006}, "formation_energy_ev_per_atom": {"mean": -0.075, "standard_error": 0.005}, "r2scan_gap_ev": {"mean": 0.752, "standard_error": 0.111}, "r2scan_gap_without_tail_states_ev": {"mean": 1.265, "standard_error": 0.047}, "hse06_gap_ev": {"mean": 1.079, "standard_error": 0.151}, "hse06_gap_without_tail_states_ev": {"mean": 1.673, "standard_error": 0.059}, "each_glass_density_g_per_cm3": [5.012, 5.071, 4.946, 4.923, 4.943, 4.998, 4.979, 5.014, 4.957, 4.981, 5.029, 5.001, 4.967, 4.999, 5.023, 4.964], "neighbours": {"Ge": {"Ge": {"number": 0.029, "distance_angstrom": 2.516}, "Sb": {"number": 0.005, "distance_angstrom": 2.677}, "Se": {"number": 2.683, "distance_angstrom": 2.397}, "Te": {"number": 1.259, "distance_angstrom": 2.64}}, "Sb": {"Ge": {"number": 0.006, "distance_angstrom": 2.677}, "Sb": {"number": 0.007, "distance_angstrom": 3.014}, "Se": {"number": 1.74, "distance_angstrom": 2.657}, "Te": {"number": 1.482, "distance_angstrom": 2.917}}, "Se": {"Ge": {"number": 1.26, "distance_angstrom": 2.397}, "Sb": {"number": 0.664, "distance_angstrom": 2.657}, "Se": {"number": 0.003, "distance_angstrom": 2.611}, "Te": {"number": 0.109, "distance_angstrom": 2.614}}, "Te": {"Ge": {"number": 0.545, "distance_angstrom": 2.64}, "Sb": {"number": 0.522, "distance_angstrom": 2.917}, "Se": {"number": 0.1, "distance_angstrom": 2.614}, "Te": {"number": 1.017, "distance_angstrom": 2.845}}}, "small_cells": {"asked": 6, "relaxed": 6, "with_hse06": 6, "whose_relaxation_ended_early": 0, "with_crystalline_order": 0}, "run_times": ["a learned potential's quench at 0.5 K/ps in LAMMPS, 4 melts to a run, 4 runs (399 to 401 atoms): 4,295 to 4,703 s each on 4 vCPUs (Intel Xeon).", "a learned potential's quench of 6 small cells in LAMMPS (79 atoms): 148 s on 4 vCPUs (Intel Xeon).", "r²SCAN-D3 relaxation, 6 runs (76 to 80 atoms): 156 to 1,074 s each on 16 vCPUs (AMD EPYC, Intel Xeon).", "r²SCAN-D3 single point, 6 runs (76 to 80 atoms): 9 to 29 s each on 16 vCPUs (AMD EPYC, Intel Xeon).", "HSE06 single point, 6 runs (76 to 80 atoms): 31 to 71 s each on 16 vCPUs (AMD EPYC, Intel Xeon)."]}